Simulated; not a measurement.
{"formula": "Sc2NiIr3Si4", "space_group": "P-4m2", "property": "orbital make-up of the electronic states", "method": {"name": "r²SCAN, with Löwdin's projections of the states", "program": "our DFT code", "known_error": "In our tests on 61 crystals, our DFT code and VASP agreed within 0.05 eV on a centre and 1 point on a share nine times in ten, but another choice of orbitals often changes a share by 10 to 60% of itself, and typically moves a centre by 0.1 eV, or by 0.3 for an early metal's d and 0.7 for a metal's p."}, "notes": ["Our DFT code projects the states on free atoms' orbitals, made orthogonal by Löwdin's method, and our own script averages over energy, so counts and shares are approximate.", "A shell's centre is the mean energy of the middle 80% of its filled states, over all its element's atoms, and its marks are the means around their 10% and 90% points. Its count includes its share of the bonds, so a formally empty shell has one too.", "Energies are from the Fermi level, and states are counted down to −12 eV, or −17 for Sc 3d and Si 3p. A shell may have gaps between its marks, so its centre is a mean and needn't be a level. Weight in a distant band can pull a mark far out, and the centre too.", "Densities of states are of both spins, and are converged to about 5%, except beside narrow peaks and in dips. Those at the Fermi level are averaged over about 0.1 eV, so beside a steep edge they take in its tail.", "The rest of the states lies in shells that aren't named, such as most elements' outer s, or in no orbital, as between the atoms. Most metals' empty p shells aren't projected on, so their neighbours' counts and shares take in part of that weight.", "The d shell of Sc is wide enough to take in part of the neighbours' states, so its weight in the filled states and at the Fermi level can be too high.", "These states are calculated without spin–orbit coupling, which would split Ir 5d."], "structure": {"cell": {"a": 3.875, "c": 10.192}, "sites": [["Sc", "2g", 0, 0.5, 0.2442], ["Ni", "1a", 0, 0, 0], ["Ir", "1b", 0.5, 0.5, 0], ["Ir", "2g", 0, 0.5, 0.638], ["Si", "1c", 0.5, 0.5, 0.5], ["Si", "1d", 0, 0, 0.5], ["Si", "2g", 0, 0.5, 0.867]], "relaxed_in": "r²SCAN", "starting_structure": "a calculated one from the Alexandria database"}, "values": {"filled_shells": {"Sc 3d": {"electrons_per_atom": 1.8, "centre_eV": -2.31, "lower_mark_eV": -6.7, "upper_mark_eV": -0.2}, "Ni 3d": {"electrons_per_atom": 8.9, "centre_eV": -2.49, "lower_mark_eV": -4.2, "upper_mark_eV": -1.4}, "Ir 5d": {"electrons_per_atom": 8.2, "centre_eV": -3.73, "lower_mark_eV": -6.2, "upper_mark_eV": -1.5}, "Si 3p": {"electrons_per_atom": 2.9, "centre_eV": -4.43, "lower_mark_eV": -7.7, "upper_mark_eV": -0.9}}, "states_at_the_fermi_level_per_eV_per_atom": 0.38, "mean_states_per_eV_per_atom_in_ranges_from_the_fermi_level": {"−1.5 to 0 eV": 0.48, "−0.3 to 0 eV": 0.49, "0 to 0.3 eV": 0.46, "0 to 1.5 eV": 0.47}, "shares_at_the_fermi_level_percent": {"Sc 3d": 33, "Si 3p": 24, "Ir 5d": 24, "Ni 3d": 8, "the rest": 10}, "states_at_the_fermi_level_per_eV_per_atom_of_its_element": {"Sc 3d": 0.62, "Ni 3d": 0.31, "Ir 5d": 0.31, "Si 3p": 0.23}}, "ground_state": {"method": "r²SCAN", "program": "our DFT code", "energy_above_hull_meV_per_atom": 46, "magnetic_order": "none"}, "notes_on_the_results": {"notes": ["Within 1.5 eV of the Fermi level the density of states, per eV and atom and averaged over about 0.1 eV, is highest (0.66) at −0.40 eV. Within 1.5 eV of the Fermi level it is lowest (0.38) at −0.05 eV."]}, "run_times": {"this_property": ["Our DFT code, r²SCAN single point with density of states (10 atoms, 324 k-points, 2,023-point k-mesh for the density of states): 22 s on 16 vCPUs (AMD EPYC)."]}}